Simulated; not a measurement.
{"series": "Ions by the loss of Cl from MoCl2Brₙ, in the gas", "what_changes": "the number of Br ligands, n", "about": "These values are gathered from the members' own records, and the series may have further members that aren't given here. A pair of members is compared in the methods that have both. The methods disagree on it if two put it in opposite orders, each by more than any stated margin, and it's otherwise too close to tell if one is within that margin. Signs are counted likewise. A percentage is null where the mean size is within the margin. Agreement between methods doesn't show that they're right.", "quantities": [{"quantity": "the threshold at 0 K of dissociative attachment, with the electron on what is lost, in eV", "methods_and_checks": ["A threshold is the least energy that an electron has to bring for the parts at rest, with no barrier or resonance calculated, and a negative one means that the step gives out energy. Single points in PySCF, in a triple-zeta basis with diffuse functions (quadruple zeta for CCSD(T)), on ωB97X-D3(BJ) structures, with a shared spin–orbit shift and, unless the value is vertical, zero-point energy. A member may never have been made. Each ion has the lowest form that any start reached. Other isomers weren't searched for, and may lie lower. Thresholds of attachment aren't checked against measurements."], "members": [{"member": "e⁻ + MoCl2 → MoCl + Cl⁻", "ωB97M-V": 0.35, "PBE0-D3(BJ)": 0.38, "r²SCAN-D4": 0.39, "B2GP-PLYP-D3(BJ)": 0.44, "CCSD(T)": 0.39}, {"member": "e⁻ + MoCl2Br → MoClBr + Cl⁻", "ωB97M-V": 0.32, "PBE0-D3(BJ)": 0.41, "r²SCAN-D4": 0.46, "B2GP-PLYP-D3(BJ)": 0.48, "CCSD(T)": 0.39}, {"member": "e⁻ + MoCl2Br2 → MoClBr2 + Cl⁻", "ωB97M-V": -0.26, "PBE0-D3(BJ)": -0.06, "r²SCAN-D4": 0.12, "B2GP-PLYP-D3(BJ)": 0.05, "CCSD(T)": -0.14}, {"member": "e⁻ + MoCl2Br3 → MoClBr3 + Cl⁻", "ωB97M-V": -1.92, "PBE0-D3(BJ)": -1.68, "r²SCAN-D4": -1.56, "B2GP-PLYP-D3(BJ)": -1.47, "CCSD(T)": -1.68}], "agreement": {"margin": 0.05, "all methods": {"on_each_member's_sign": {"agree": 3, "disagree": 1}, "on_each_pair's_order": {"agree": 5, "disagree": 0, "too_close_to_tell": 1}}, "PBE0-D3(BJ) against ωB97M-V": {"on_each_member's_sign": {"agree": 4, "disagree": 0}, "on_each_pair's_order": {"agree": 5, "disagree": 0, "too_close_to_tell": 1}, "mean_difference": 0.14, "mean_absolute_difference_as_percent_of_the_mean_size": 19.6, "mean_absolute_difference_in_changes_between_members_as_percent_of_their_mean_size": 10.0}, "r²SCAN-D4 against ωB97M-V": {"on_each_member's_sign": {"agree": 3, "disagree": 1}, "on_each_pair's_order": {"agree": 5, "disagree": 0, "too_close_to_tell": 1}, "mean_difference": 0.23, "mean_absolute_difference_as_percent_of_the_mean_size": 32.3, "mean_absolute_difference_in_changes_between_members_as_percent_of_their_mean_size": 16.8}, "B2GP-PLYP-D3(BJ) against ωB97M-V": {"on_each_member's_sign": {"agree": 3, "disagree": 0, "too_close_to_tell": 1}, "on_each_pair's_order": {"agree": 5, "disagree": 0, "too_close_to_tell": 1}, "mean_difference": 0.253, "mean_absolute_difference_as_percent_of_the_mean_size": 35.4, "mean_absolute_difference_in_changes_between_members_as_percent_of_their_mean_size": 16.6}, "CCSD(T) against ωB97M-V": {"on_each_member's_sign": {"agree": 4, "disagree": 0}, "on_each_pair's_order": {"agree": 5, "disagree": 0, "too_close_to_tell": 1}, "mean_difference": 0.118, "mean_absolute_difference_as_percent_of_the_mean_size": 16.5, "mean_absolute_difference_in_changes_between_members_as_percent_of_their_mean_size": 8.8}}}, {"quantity": "the threshold at 0 K of dissociative ionisation, in eV", "methods_and_checks": ["A threshold is the least energy that an electron has to bring for the parts at rest, with no barrier or resonance calculated, and a negative one means that the step gives out energy. Single points in PySCF, in a triple-zeta basis with diffuse functions (quadruple zeta for CCSD(T)), on ωB97X-D3(BJ) structures, with a shared spin–orbit shift and, unless the value is vertical, zero-point energy. A member may never have been made. Each ion has the lowest form that any start reached. Other isomers weren't searched for, and may lie lower. The check that follows covers only the members that are marked as within it. On 16 measured thresholds of dissociative ionisation (of halomethanes, three hydrides and three carbonyls), ωB97M-V is off by a mean of 0.25 eV (2.1%), which passes the limit of 3% that was set beforehand, as do its trends."], "members": [{"member": "e⁻ + MoCl2 → MoCl⁺ + Cl + 2 e⁻", "ωB97M-V": 11.93, "PBE0-D3(BJ)": 12.03, "r²SCAN-D4": 12.27, "B2GP-PLYP-D3(BJ)": 11.99, "CCSD(T)": 12.06}, {"member": "e⁻ + MoCl2Br → MoClBr⁺ + Cl + 2 e⁻", "ωB97M-V": 12.52, "PBE0-D3(BJ)": 12.46, "r²SCAN-D4": 12.44, "B2GP-PLYP-D3(BJ)": 12.42, "CCSD(T)": 12.43}, {"member": "e⁻ + MoCl2Br2 → MoClBr2⁺ + Cl + 2 e⁻", "ωB97M-V": 12.24, "PBE0-D3(BJ)": 12.2, "r²SCAN-D4": 12.23, "B2GP-PLYP-D3(BJ)": 12.14, "CCSD(T)": 12.12}, {"member": "e⁻ + MoCl2Br3 → MoClBr3⁺ + Cl + 2 e⁻", "ωB97M-V": 10.37, "PBE0-D3(BJ)": 10.33, "r²SCAN-D4": 10.32, "B2GP-PLYP-D3(BJ)": 10.25, "CCSD(T)": 10.32}], "agreement": {"margin": 0.05, "all methods": {"on_each_member's_sign": {"agree": 4, "disagree": 0}, "on_each_pair's_order": {"agree": 5, "disagree": 0, "too_close_to_tell": 1}}, "PBE0-D3(BJ) against ωB97M-V": {"on_each_member's_sign": {"agree": 4, "disagree": 0}, "on_each_pair's_order": {"agree": 6, "disagree": 0}, "mean_difference": -0.01, "mean_absolute_difference_as_percent_of_the_mean_size": 0.5, "mean_absolute_difference_in_changes_between_members_as_percent_of_their_mean_size": 7.1}, "r²SCAN-D4 against ωB97M-V": {"on_each_member's_sign": {"agree": 4, "disagree": 0}, "on_each_pair's_order": {"agree": 5, "disagree": 0, "too_close_to_tell": 1}, "mean_difference": 0.05, "mean_absolute_difference_as_percent_of_the_mean_size": 1.0, "mean_absolute_difference_in_changes_between_members_as_percent_of_their_mean_size": 19.2}, "B2GP-PLYP-D3(BJ) against ωB97M-V": {"on_each_member's_sign": {"agree": 4, "disagree": 0}, "on_each_pair's_order": {"agree": 6, "disagree": 0}, "mean_difference": -0.065, "mean_absolute_difference_as_percent_of_the_mean_size": 0.8, "mean_absolute_difference_in_changes_between_members_as_percent_of_their_mean_size": 8.0}, "CCSD(T) against ωB97M-V": {"on_each_member's_sign": {"agree": 4, "disagree": 0}, "on_each_pair's_order": {"agree": 6, "disagree": 0}, "mean_difference": -0.0325, "mean_absolute_difference_as_percent_of_the_mean_size": 0.8, "mean_absolute_difference_in_changes_between_members_as_percent_of_their_mean_size": 11.7}}}, {"quantity": "the threshold at 0 K of dissociative attachment, with the electron on what remains, in eV", "methods_and_checks": ["A threshold is the least energy that an electron has to bring for the parts at rest, with no barrier or resonance calculated, and a negative one means that the step gives out energy. Single points in PySCF, in a triple-zeta basis with diffuse functions (quadruple zeta for CCSD(T)), on ωB97X-D3(BJ) structures, with a shared spin–orbit shift and, unless the value is vertical, zero-point energy. A member may never have been made. Each ion has the lowest form that any start reached. Other isomers weren't searched for, and may lie lower. Thresholds of attachment aren't checked against measurements."], "members": [{"member": "e⁻ + MoCl2 → MoCl⁻ + Cl", "note": "The quintet of MoCl⁻ lies too close to its septet to be sure of its spin.", "ωB97M-V": 2.82, "PBE0-D3(BJ)": 2.76, "r²SCAN-D4": 2.79, "B2GP-PLYP-D3(BJ)": 2.88, "CCSD(T)": 2.69}, {"member": "e⁻ + MoCl2Br → MoClBr⁻ + Cl", "ωB97M-V": 1.43, "PBE0-D3(BJ)": 1.45, "r²SCAN-D4": 1.59, "B2GP-PLYP-D3(BJ)": 1.52, "CCSD(T)": 1.34}, {"member": "e⁻ + MoCl2Br2 → MoClBr2⁻ + Cl", "note": "CCSD(T) is unsure, since its triples move it by 0.63 eV for this value.", "ωB97M-V": 0.63, "PBE0-D3(BJ)": 0.91, "r²SCAN-D4": 1.23, "B2GP-PLYP-D3(BJ)": 1.03, "CCSD(T)": 0.73}, {"member": "e⁻ + MoCl2Br3 → MoClBr3⁻ + Cl", "note": "CCSD(T) is unsure, since its triples move it by 0.90 eV for this value.", "ωB97M-V": -1.37, "PBE0-D3(BJ)": -0.94, "r²SCAN-D4": -0.59, "B2GP-PLYP-D3(BJ)": -0.63, "CCSD(T)": -1.05}], "agreement": {"margin": 0.05, "all methods": {"on_each_member's_sign": {"agree": 4, "disagree": 0}, "on_each_pair's_order": {"agree": 6, "disagree": 0}}, "PBE0-D3(BJ) against ωB97M-V": {"on_each_member's_sign": {"agree": 4, "disagree": 0}, "on_each_pair's_order": {"agree": 6, "disagree": 0}, "mean_difference": 0.168, "mean_absolute_difference_as_percent_of_the_mean_size": 12.6, "mean_absolute_difference_in_changes_between_members_as_percent_of_their_mean_size": 12.9}, "r²SCAN-D4 against ωB97M-V": {"on_each_member's_sign": {"agree": 4, "disagree": 0}, "on_each_pair's_order": {"agree": 6, "disagree": 0}, "mean_difference": 0.378, "mean_absolute_difference_as_percent_of_the_mean_size": 25.1, "mean_absolute_difference_in_changes_between_members_as_percent_of_their_mean_size": 21.5}, "B2GP-PLYP-D3(BJ) against ωB97M-V": {"on_each_member's_sign": {"agree": 4, "disagree": 0}, "on_each_pair's_order": {"agree": 6, "disagree": 0}, "mean_difference": 0.323, "mean_absolute_difference_as_percent_of_the_mean_size": 20.6, "mean_absolute_difference_in_changes_between_members_as_percent_of_their_mean_size": 17.6}, "CCSD(T) against ωB97M-V": {"on_each_member's_sign": {"agree": 4, "disagree": 0}, "on_each_pair's_order": {"agree": 6, "disagree": 0}, "mean_difference": 0.05, "mean_absolute_difference_as_percent_of_the_mean_size": 10.2, "mean_absolute_difference_in_changes_between_members_as_percent_of_their_mean_size": 11.5}}}]}